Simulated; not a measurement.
{"formula": "BaNiSn2", "space_group": "R-3m", "property": "plasma frequency and Fermi velocity", "method": {"name": "r²SCAN", "program": "The DFT code and BoltzTraP2 26.3.1", "known_error": "In our tests on 28 metals, its plasma frequencies missed the measured ones by 13% in the median and were mostly too high, most of all in the magnets Fe and FeSn, at 1.7 and 2.6 times the measured."}, "notes": ["BoltzTraP2 interpolated the bands from 213 irreducible k-points. The sums over the Fermi surface are at 300 K, without spin–orbit coupling. The plasma frequency is Drude's, unscreened. All electrons are taken to have one mean free path λ, which isn't calculated. Correlations that make electrons heavier are left out."], "caution": "The crystal's structure or ground state is in some doubt; see the notes after the results.", "structure": {"cell": {"a": 4.386, "c": 19.547}, "sites": [["Ba", "3a", 0, 0, 0], ["Ni", "3b", 0, 0, 0.5], ["Sn", "6c", 0, 0, 0.2098]], "relaxed_in": "r²SCAN", "starting_structure": "a calculated one from the Alexandria database"}, "values": {"plasma_frequency_eV": 4.04, "rms_fermi_velocity_1e5_m_per_s": 6.54, "resistivity_times_mean_free_path_1e-16_ohm_m2": 20.2, "lowest_plasma_frequency_eV": 2.86, "highest_plasma_frequency_eV": 4.52, "resistivity_times_mean_free_path_along_best_axis_1e-16_ohm_m2": 16.4, "resistivity_times_mean_free_path_along_worst_axis_1e-16_ohm_m2": 37.9}, "ground_state": {"method": "r²SCAN", "program": "dft", "energy_above_hull_meV_per_atom": 53, "magnetic_order": "none"}, "notes_on_the_results": {"notes": ["The plasma frequency is 4.52 eV in the ab plane and 2.86 along c, with a root mean square of 4.04. On their own k-mesh, these sums have 0.40 states per eV and atom at the Fermi level.", "The resistivity times λ is 16.4 × 10⁻¹⁶ Ω m² in the ab plane and 37.9 along c, with a harmonic mean of 20.2.", "The remaining notes are on the crystal's structure and ground state.", "Another structure of this formula, one built by analogy with a form of SrNiSn₂, in space group Cmcm, lies 22 meV per atom below the crystal."]}, "run_times": {"this_property": ["r²SCAN single point with band energies, 3 runs (4 atoms, 500 k-points): from 19 s (bands at 98 k-points) to 23 s (bands at 320 k-points) on 4 vCPUs (Intel Xeon), summing to 61 s.", "BoltzTraP2, band interpolation and Boltzmann transport, 2 runs (4 atoms, 4 bands): 7 s (98 irreducible k-points) and 7 s (213 irreducible k-points) on 4 vCPUs (AMD EPYC).", "Together these used 5.0 vCPU-minutes."]}}